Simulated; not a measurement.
{"formula": "Li2NiGe3O8", "space_group": "P4_332", "property": "relaxed structure and formation energy", "method": {"name": "r²SCAN+U (U = 2.4 eV on Ni)", "program": "dft", "known_error": "On oxides and halides with a U in our tests, it missed measured formation enthalpies by 0.03 eV per atom and volumes by 1% on average. Its competing phases and elements may have used any of our builds. Put on one zero, their energies agreed within 0.13 meV per atom in nine of ten, but about one magnetic run in fifty ended in another state."}, "notes": ["The hull is built from a list of measured and predicted phases of these elements, in the same method. Most of those were relaxed by a learned potential and then loosely by DFT, which in a few left the potential's cell as it was.", "The energies of the metals with a U, and of O₂, F₂ and Cl₂, each have a shift that is fitted to measured formation enthalpies.", "A label such as O1 counts that element's sites, in the structure's order.", "The formation energy is relative to bcc Li, Ni's fitted energy, diamond Ge and O₂'s fitted energy.", "Our list of phases has no other structure of this formula, so none was compared.", "In our tests on oxides of divalent Mn or Ni, the gap in r²SCAN with a U was mostly too narrow, by up to 1.8 eV.", "r²SCAN+U can choose the wrong magnetic order, or give one to a crystal that really has none."], "caution": "Some of these results are doubtful; see the notes after them.", "structure": {"cell": {"a": 8.189}, "sites": [["Li", "8c", 0.5034, 0.5034, 0.5034], ["Ni", "4a", 0.125, 0.125, 0.125], ["Ge", "12d", 0.125, 0.6222, 0.6278], ["O", "8c", 0.3659, 0.3659, 0.3659], ["O", "24e", 0.1, 0.8731, 0.1063]], "relaxed_in": "r²SCAN+U (U = 2.4 eV on Ni)", "before_relaxation": {"source": "a measured one from the Crystallography Open Database", "space_group": "P4_332", "cell": {"a": 8.181}, "sites": [["Li", "8c", 0.52, 0.52, 0.52], ["Ni", "4a", 0.125, 0.125, 0.125], ["Ge", "12d", 0.125, 0.6252, 0.6248], ["O", "8c", 0.3684, 0.3684, 0.3684], ["O", "24e", 0.0934, 0.8759, 0.1109]]}}, "values": {"formation_energy_eV_per_atom": -1.985, "energy_above_hull_meV_per_atom": 0, "band_gap_eV": 3.74, "gap_is_direct": false, "least_direct_gap_eV": 3.77, "density_g_per_cm3": 5.06, "volume_Å3_per_atom": 9.8, "magnetic_order": "ferromagnetic", "kind_of_order_is_decided_in_this_method": false, "net_moment_μB_per_formula_unit": 2.0, "dimensions_of_bonding": 3, "is_polar": false, "nearest_neighbours_Å": {"Ge–O": 1.87, "Li–O": 1.95, "Ni–O": 2.08}, "neighbours": {"Li": "4 O (1 at 1.95 and 3 at 1.96 Å) [LiO₄ tetrahedron]", "Ni": "6 O at 2.08 Å [NiO₆ octahedron, angles 80 to 102°]", "Ge": "6 O (2 at 1.87, 2 at 1.90 and 2 at 1.95 Å) [GeO₆ octahedron, angles 82 to 98°]", "O1": "1 Li at 1.95 Å and 3 Ge at 1.95 Å", "O2": "2 Ge at 1.87 and 1.90 Å, 1 Li at 1.96 Å and 1 Ni at 2.08 Å"}, "shortest_distances_of_other_pairs_Å": {"Ge–Ge": 2.88, "Ni–Ge": 2.91, "Li–Ni": 3.37, "Li–Ge": 3.4, "Li–Li": 3.45}, "lowest_mixture_of_other_formulas": [{"formula": "Li2GeO3", "space_group": "C2/c", "share_of_atoms": 0.429, "formation_energy_eV_per_atom": -2.207, "structure_is_by_analogy": true}, {"formula": "GeO2", "space_group": "P4_2/mnm", "share_of_atoms": 0.321, "formation_energy_eV_per_atom": -1.917, "structure_is_from": "the Materials Project"}, {"formula": "Ni2GeO4", "space_group": "Fd-3m", "share_of_atoms": 0.25, "formation_energy_eV_per_atom": -1.587, "structure_is_from": "the Materials Project"}], "energy_above_that_mixture_meV_per_atom": -26}, "measured": ["Measured at an unlisted temperature: a = 8.181 Å (Hirota et al., Journal of the Ceramic Society of Japan 96, 92, 1988; COD 1545068). The relaxed volume is 0.3% larger. In the measured cell, the relaxed fractional coordinates put every atom within 0.24 Å of its measured place.", "Measured: volume 9.78 Å³/atom (diffraction).", "Measured: volume 9.84 Å³/atom (diffraction)."], "notes_on_the_results": {"notes": ["DFT reaches this structure both by itself and after a learned potential has taken the relaxation's first steps. No distortion of lower symmetry was looked for, except any that an order of spins or orbitals brings, so the crystal may be unstable against one.", "The lowest orders that were compared lie within 1 meV per magnetic atom of each other, so in this method the crystal would order only below about 10 K, if at all, unless other pairs of spins couple more strongly.", "Through its 4 O, Li shares corners with 3 Ni and 9 Ge. Through its 6 O, Ni shares edges with 6 Ge, and corners with 6 Li. Through its 6 O, Ge shares edges with 2 Ni and 4 Ge, and corners with 6 Li.", "The Li₂GeO₃ in the mixture lies 5 meV per atom below a measured form, which is in space group Cmc2_1 (COD 8103600).", "The relaxed crystal is itself among the listed phases, one from the Materials Project, and the Materials Project or the COD lists a sample in its space group.", "The magnetic order is undecided, since the lowest states are too close to rank with confidence.", "The gap depends on the order: in r²SCAN+U and on the same k-points, another state, with opposed spins and no net moment, has a gap that is 0.05 eV wider.", "Occupations of the d shells' natural orbitals, out of 1 for each spin, with U = 2.4 eV on Ni: Ni, majority 1.00 × 5 and minority 1.00 × 2, 0.99, 0.15 × 2.", "The band gap is indirect, from M to Γ. Both edges of the gap belong to the majority spin. The least direct gap within one spin lies at Γ."]}, "run_times": {"relaxation_and_ground_state": ["The learned potential PET-OMat, first guess at the structure, which DFT may not use (56 atoms): 13 s on 4 vCPUs (AMD EPYC).", "r²SCAN+U single point, 8 runs (spin-polarised): from 13 s (56 atoms, 3×3×3 k-mesh, light settings) to 67 s (56 atoms, 5×5×5 k-mesh) on 16 vCPUs, summing to 3.4 min.", "r²SCAN+U single point, 2 runs (56 atoms, light settings): 19 s (3×3×3 k-mesh) and 28 s (16 k-points, spin-polarised) on 4 vCPUs (AMD EPYC).", "r²SCAN+U relaxation, 2 runs (56 atoms, 3×3×3 k-mesh, spin-polarised, 6 steps): 28 to 31 s each on 16 vCPUs (AMD EPYC).", "r²SCAN+U single point with band energies, 2 runs (56 atoms, 5×5×5 k-mesh, spin-polarised): 49 s (bands at 26 k-points) and 53 s (bands at 20 k-points) on 16 vCPUs (AMD EPYC).", "Together these used 1.7 vCPU-hours."]}}